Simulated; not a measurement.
{"formula": "BaB2C2", "space_group": "I4/mcm", "property": "infrared spectrum", "method": {"name": "r²SCAN, from the harmonic vibrations at Γ and the Born charges", "program": "dft", "known_error": "In our tests of r²SCAN on 200 measured infrared and Raman lines of 41 crystals, half of the frequencies were within 1.6% and nine in ten within 7%, soft ones worst, but no intensity was compared with a measurement."}, "notes": ["Only a few kinds of bond are examined in naming a mode's motion, so it may also stretch others.", "The lines are at their harmonic, transverse frequencies. Stability away from Γ wasn't calculated. Intensities are areas, averaged over directions and for a mole of the formula as it's written. A relative one has the largest as 100, and is null where symmetry forbids the line. Brackets give the direction of the field that is absorbed. Only the main shares of the kinetic energy are given."], "caution": "Some of these results are doubtful; see the notes after them.", "values": {"infrared_active_lines": 6, "strongest_line_cm-1": null}, "structure": {"cell": {"a": 5.424, "c": 9.043}, "sites": [["Ba", "4a", 0, 0, 0.25], ["B", "8h", 0.1403, 0.6403, 0], ["C", "8h", 0.3425, 0.8425, 0]], "relaxed_in": "r²SCAN", "starting_structure": "a calculated one from the Open Quantum Materials Database"}, "ground_state": {"method": "r²SCAN", "program": "dft", "energy_above_hull_meV_per_atom": 29, "magnetic_order": "none"}, "notes_on_the_results": {"notes": ["In r²SCAN the least direct gap is only 0.29 eV, under our limit of 0.3 eV, below which the response to a field may not be converged. So the spectrum's numbers are only as calculated, and none but the number of lines counts as a value.", "By symmetry, the optical modes are 2A1g + 2B1g + 2B2g + 3Eg, seen in Raman spectra alone; 2A2u + 4Eu, seen in infrared spectra alone; and 3A2g + 2B1u, seen in neither.", "The Born charges, as means over directions and each element's atoms, are 2.55 for Ba, 2.33 for B and −3.61 for C. A line's dipole needn't follow from the mean Born charges, since their principal values run from 1.86 to 3.94 for Ba, from −0.21 to 5.20 for B and from −5.92 to −1.76 for C.", "The remaining notes are on the crystal's structure and ground state.", "In r²SCAN, a gap as narrow as this crystal's is often half the real one, or less."]}, "run_times": {"this_property": ["r²SCAN DFPT Γ-point phonons, permittivity and Born charges with their ground state (10 atoms, 288 k-points, 13×13×13 k-mesh for the density and further k-points of its own for the field's response): 80 s on 16 vCPUs (Intel Xeon)."]}}